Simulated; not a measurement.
{"formula": "NbZnGaAl", "space_group": "I-4m2", "property": "plasma frequency and Fermi velocity", "method": {"name": "r²SCAN", "program": "The DFT code and BoltzTraP2 26.3.1", "known_error": "In our tests on 28 metals, its plasma frequencies missed the measured ones by 13% in the median and were mostly too high, most of all in the magnets Fe and FeSn, at 1.7 and 2.6 times the measured."}, "notes": ["BoltzTraP2 interpolated the bands from 330 irreducible k-points. The sums over the Fermi surface are at 300 K, without spin–orbit coupling. The plasma frequency is Drude's, unscreened. All electrons are taken to have one mean free path λ, which isn't calculated. Correlations that make electrons heavier are left out."], "structure": {"cell": {"a": 3.744, "c": 8.939}, "sites": [["Nb", "2a", 0, 0, 0], ["Zn", "2c", 0, 0.5, 0.25], ["Ga", "2b", 0, 0, 0.5], ["Al", "2d", 0, 0.5, 0.75]], "relaxed_in": "r²SCAN", "starting_structure": "a calculated one from the Alexandria database"}, "values": {"plasma_frequency_eV": 4.24, "rms_fermi_velocity_1e5_m_per_s": 5.67, "resistivity_times_mean_free_path_1e-16_ohm_m2": 16.0, "lowest_plasma_frequency_eV": 4.19, "highest_plasma_frequency_eV": 4.35, "resistivity_times_mean_free_path_along_best_axis_1e-16_ohm_m2": 15.4, "resistivity_times_mean_free_path_along_worst_axis_1e-16_ohm_m2": 16.4}, "ground_state": {"method": "r²SCAN", "program": "dft", "energy_above_hull_meV_per_atom": 80, "magnetic_order": "none"}, "notes_on_the_results": {"notes": ["The plasma frequency is 4.19 eV in the ab plane and 4.35 along c, with a root mean square of 4.24. On their own k-mesh, these sums have 0.33 states per eV and atom at the Fermi level.", "The resistivity times λ is 16.4 × 10⁻¹⁶ Ω m² in the ab plane and 15.4 along c, with a harmonic mean of 16.0."]}, "run_times": {"this_property": ["r²SCAN single point with band energies, 3 runs (4 atoms, 864 k-points): from 11 s (bands at 117 k-points) to 18 s (bands at 330 k-points) on 4 vCPUs (AMD EPYC), summing to 45 s.", "BoltzTraP2, band interpolation and Boltzmann transport, 2 runs (4 atoms, 4 bands): 6 s (117 irreducible k-points) and 6 s (330 irreducible k-points) on 4 vCPUs (Intel Xeon).", "Together these used 3.8 vCPU-minutes."]}}